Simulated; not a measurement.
{"fragment": "MoF6", "formula": "MoF6", "covered_by": "C2H5*, 4 in the cell, or 3.6 a nm²", "face": "Mo(110)", "about": "Part of a network of reactions for the thermal atomic layer deposition of Mo on itself. The slab was cut from the crystal at rev-vdW-DF2's lattice (a = 3.149 Å), and is 6.7 Å thick, with its lowest 50% of atoms held. In rev-vdW-DF2's tests of this slab with Cl, CO and an adatom, a finer k-mesh than the energies' moved an energy of adsorption by up to 0.03 eV (1.5%), a wider cell (where the site was the same) by 0.02 eV (0.8%), and more held layers by 0.02 eV (0.9%), where the percentages are of those energies' mean size. ", "method": "Plane-wave PAW DFT in our DFT code. rev-vdW-DF2 made the structures and vibrations, from starts that learned potentials proposed, and r²SCAN+rVV10, optB88-vdW and RPBE are single points on those structures. optB88-vdW is close kin to rev-vdW-DF2, so their agreement shows little. RPBE has no dispersion, so it binds large fragments too weakly, to the slab and to each other. A star marks what is adsorbed. Energies are electronic, with no zero-point energy unless they say so. PET-MAD ran with D3 dispersion. The slab is Mo64, with its lowest 32 atoms held, in a cell of 1.12 nm² by 25 Å, with a dipole correction. Its k-mesh is 2×2 shifted for structures and 3×3 for energies, which are extrapolated from a Gaussian smearing of 0.2 eV. Each energy had a search for lower electronic states. rev-vdW-DF2's also tested for a magnet, and the other methods have spin only where it found one. In a bond or a structure the slab's atoms are marked (s) and the layer's (l), and z is from the slab's highest atom under the layer alone. Atoms count as bonded within 1.22 times the sum of their covalent radii plus 0.1 Å, and hollows of different stacking aren't told apart. Wavenumbers are with the slab held still, so by the reduced mass the stretch of a bond to one of its atoms is too low, by up to about half where that atom is much the lighter. The layer is held still too, so the stretch of a heavy atom's bond to one of its light atoms can be several times too low. The layer's copies are spectators, and whatever the equation names is added to them. Every structure has that same count, which stay whole on the slab but are arranged anew, and its energy is taken against the layer alone, as its own search arranged it, which needn't be the lowest way. What is added can squeeze the spectators into the rest of a small cell, which can cost more than on a wide face at this coverage. Only a metal atom that is added, bare or in a complex, may bond to spectators, and not if one of its ligands is their like. Any other bond to one counts as another species, and so as another step. Whether such a layer would form, or last at a process's temperature, isn't tested here.", "the_layer_alone_in_rev-vdW-DF2": {"copies_by_their_bonds": {"C to 1 Mo; C to 3 Mo; H to 1 Mo (×3)": 4}}, "known_errors": ["Against 9 binding energies of H, O and small molecules on Ru, Rh and Ir, derived from measurements, the mean absolute error was 0.33 eV (29% of the mean size) in rev-vdW-DF2, 0.49 (43%) in r²SCAN+rVV10, 0.33 (29%) in optB88-vdW and 0.29 (25%) in RPBE. In rev-vdW-DF2, all of them were too strong. RPBE's error is mostly that of NH₃ and two alkanes, which it binds too weakly or not at all. In rev-vdW-DF2, 7 differences between them of over 0.2 eV (0.61 on average) were 25% off, and 100% had the right sign. So rev-vdW-DF2 missed our pass mark (0.2 eV and 25%, with differences under 50% off and 85% right in sign). Trends between faces are barely tested. No measured case had a halogen, a precursor or a large ligand, or was on Mo or a compound.", "In all 26 whole reactions that were checked against tabulated enthalpies (of metal halides, carbonyls and RuO₄), all four methods put the way from the gaseous precursor to the film too far uphill, by a mean 1.6 to 1.9 eV a molecule (47% to 57% of the mean size). Their spread doesn't show this error, and how it's shared among the steps is unknown.", "That check is of clean faces. Among spectators only two values were checked, water's binding among O on Ru and CO's barrier to burning among O on Rh (with 0.44 of a layer, against the measured 0.5), and the mean absolute error was 0.18 eV (20% of the mean size) in rev-vdW-DF2, 0.33 (37%) in r²SCAN+rVV10, 0.18 (21%) in optB88-vdW and 0.27 (30%) in RPBE. These are too few for a pass.", "A lower arrangement may exist. A fragment that is no step's reactant has seldom had such a start.", "Of 161 random states and tops on covered faces, a search twice as long from another seed found one lower by over 0.1 eV for 29 (18%), by 1.12 eV at most, and only a higher one for 25. It found one for 1 of the 2 that had none.", "In 14 random cases with no spin in the narrower cells, VASP's r²SCAN+rVV10 gave the saddles' heights over their two ends within 0.008 eV of this program's on average (1.0% of their mean size), and 0.04 eV at worst."], "search": "The learned potential PET-MAD relaxed 56 starts, and then 32 changes to the lowest. The starts brought the free molecule down onto the layer or into a hole in it, or took its poses from the clean face, so a lower form may lie behind a barrier. Some were set aside, as it broke up (2 starts). Another learned potential relaxed the lowest again. DFT relaxed 4 of the proposed structures.", "reaction": "MoF6(g) → MoF6*", "its_energy_eV": {"covered": {"rev-vdW-DF2": -3.06, "r²SCAN+rVV10": -3.81, "optB88-vdW": -3.36, "RPBE": -1.04, "range": "2.77 eV, 98% of their mean size (0.75 eV without RPBE)", "signs": "agree"}, "clean": {"rev-vdW-DF2": -2.59, "r²SCAN+rVV10": -3.37, "optB88-vdW": -2.81, "RPBE": -1.46}}, "rise_from_the_clean_face_eV": {"rev-vdW-DF2": -0.46, "r²SCAN+rVV10": -0.43, "optB88-vdW": -0.55, "RPBE": 0.42, "range": "0.97 eV, 209% of their mean size (0.12 eV without RPBE)", "signs": "differ, but only by RPBE's"}, "entrance": "PET-MAD pressed the molecule through the layer onto the slab and lifted it off in several ways, and DFT relaxed only the highest point of the lowest one or two, with the height of its centre held and springs that keep its bonds from stretching far, which can raise it. A point whose layer then moved by over 0.8 Å is passed over, so the easiest way in may be lower. It lay 4.9 Å from the slab, and at -1.10 eV against the free molecule in rev-vdW-DF2. So no clear barrier over the gas was seen, but the potential may hide one further in.", "in_rev-vdW-DF2": {"bonded": "Mo to 3 Mo; F to 1 Mo (×2); F to 2 Mo (×2)", "bonded_on_the_clean_face": "Mo to 2 Mo; F to 1 Mo (×4)", "bonds_to_the_slab_Å": {"Mo1–Mo(s)": [2.66, 2.71, 3.1], "F2–Mo(s)": [2.15], "F3–Mo(s)": [2.37], "F5–Mo(s)": [2.17, 2.25], "F6–Mo(s)": [2.2, 2.23]}, "own_bonds_Å": {"Mo1–F2": 2.08, "Mo1–F3": 2.03, "Mo1–F4": 1.91, "Mo1–F5": 2.21, "Mo1–F6": 2.27, "Mo1–F7": 1.91}, "bader_charge_e": -2.15, "bader_charges_e": {"Mo1": 1.89, "F2": -0.69, "F3": -0.68, "F4": -0.63, "F5": -0.71, "F6": -0.72, "F7": -0.61}, "work_function_eV": {"the_layer_alone": 3.19, "with_it": 4.43}, "wavenumbers_cm-1": "58 86 104 125 135 155 185 204 211 231 248 274 293 311 340 382 411 422 448 566 576", "to_the_nearest_spectators_Å": ["F4–H(l) 2.18", "F4–H(l) 2.27", "F5–H(l) 2.31"], "structure_Å": "Mo1 0.00 0.00 2.29; F2 -1.37 1.55 2.18; F3 0.60 -1.94 2.26; F4 1.11 1.19 3.30; F5 -1.66 -1.33 1.69; F6 2.16 -0.16 1.61; F7 -1.05 -0.36 3.85; Mo(s) -0.14 -1.52 0.05; Mo(s) -0.94 1.17 0.11; Mo(s) 1.64 1.14 -0.08; Mo(s) -2.85 -1.34 -0.12; Mo(s) 2.67 -1.48 -0.12; H(l) 2.86 1.98 2.27; H(l) 0.23 3.28 3.23; H(l) -3.73 -2.15 2.29"}, "notes": ["MoF6* is bound differently on the clean face (Mo to 2 Mo; F to 1 Mo (×4)), so the two faces' values are of unlike states."], "run_times": ["a search for a fragment's layers with the learned potential PET-MAD (141 atoms): 2,968 s on 16 vCPUs (AMD EPYC).", "anneals by molecular dynamics, and relaxations with a learned potential, and not DFT (92 atoms): 131 s on one shared H100.", "relaxations with a learned potential, and not DFT, 2 runs (92 to 99 atoms): 1 to 2 s each on one shared H100.", "rev-vdW-DF2 relaxation of a slab in our DFT code, 9 runs (92 to 99 atoms): 65 to 660 s each on 16 vCPUs (AMD EPYC, Intel Xeon).", "rev-vdW-DF2 single point on a slab in our DFT code, with a search for lower electronic states, 7 runs (92 to 99 atoms): 41 to 944 s each on 16 vCPUs (AMD EPYC, Intel Xeon).", "a search for a fragment's poses with the learned potential PET-MAD (71 atoms): 204 s on 16 vCPUs (AMD EPYC).", "a search for a fragment's poses among spectators with the learned potential PET-MAD (99 atoms): 1,072 s on 16 vCPUs (AMD EPYC).", "r²SCAN+rVV10 single point on a slab in our DFT code, with a search for lower electronic states, 4 runs (92 to 99 atoms): 171 to 2,056 s each on 16 vCPUs (AMD EPYC, Intel Xeon).", "optB88-vdW single point on a slab in our DFT code, with a search for lower electronic states, 4 runs (92 to 99 atoms): 50 to 490 s each on 16 vCPUs (AMD EPYC, Intel Xeon).", "RPBE single point on a slab in our DFT code, with a search for lower electronic states, 4 runs (92 to 99 atoms): 38 to 384 s each on 16 vCPUs (AMD EPYC, Intel Xeon).", "rev-vdW-DF2 force constants of an adsorbate by finite differences in our DFT code, 2 runs (99 atoms): 322 to 452 s each on 16 vCPUs (AMD EPYC, Intel Xeon).", "rev-vdW-DF2 relaxation with a molecule's height held in our DFT code, with the learned potential PET-MAD choosing the steps, 2 runs (99 atoms): 301 to 334 s each on 16 vCPUs (AMD EPYC, Intel Xeon)."]}